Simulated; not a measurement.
{"formula": "NaLiTl2F8", "space_group": "P2/m", "property": "refractive index and optical absorption", "method": {"name": "r²SCAN by independent particles, moved to HSE06's gap, without excitons, local fields, phonons or spin–orbit coupling", "program": "dft", "known_error": "In our tests on 54 crystals with direct gaps over 1.2 eV, it missed the refractive index measured below the gap by 3% on average, while Abbe numbers were about a quarter too high, and absorption near the edge was often only half the measured."}, "notes": ["If p, d or f levels of Tl form a band edge, spin–orbit coupling mixes them, which can brighten a weak or forbidden transition, though not one that parity forbids, and can shrink the spread between polarisations.", "The onsets rest on HSE06's gap, which is too narrow in such halides, and leave out excitons, which lower a real edge and so take back part of that error. In our tests on five, that gap lay from 1.5 eV under the measured edge of absorption to 0.3 above it.", "The remaining notes are on the crystal's structure and ground state.", "The gap of a halide in r²SCAN is typically 25 to 35% too narrow, by our tests."], "caution": "Some of these results are doubtful; see the notes after them.", "values": {"refractive_index_at_long_wavelengths": 1.62, "electronic_permittivity": 2.63, "refractive_index_at_589_nm": 1.65, "refractive_index_at_589_nm_by_polarisation": {"at 16° from a": 1.63, "along b": 1.65, "at 11° from c": 1.66}, "birefringence_at_long_wavelengths": 0.024, "birefringence_at_589_nm": 0.026, "abbe_number": 34, "onset_of_direct_absorption_at_1_per_μm_eV": 4.72, "onset_above_band_gap_eV": 0.65, "onset_of_direct_absorption_at_10_per_μm_eV": 5.01, "direct_absorption_at_589_nm_per_μm": 0, "efficiency_of_an_ideal_solar_cell_0.5_μm_thick_by_direct_absorption_percent": 0.0}, "structure": {"cell": {"a": 5.367, "b": 3.754, "c": 7.457, "beta": 94.67}, "sites": [["Na", "1a", 0, 0, 0], ["Li", "1c", 0, 0, 0.5], ["Tl", "2n", 0.4629, 0.5, 0.7449], ["F", "2m", 0.2013, 0, 0.7239], ["F", "2m", 0.3172, 0, 0.2366], ["F", "2n", 0.253, 0.5, 0.4751], ["F", "2n", 0.26, 0.5, 0.9892]], "relaxed_in": "r²SCAN", "starting_structure": "a calculated one from the Alexandria database"}, "ground_state": {"method": "r²SCAN", "program": "dft", "energy_above_hull_meV_per_atom": 34, "magnetic_order": "none"}, "notes_on_the_results": {"notes": ["Every transition is moved up by 1.29 eV, which makes the least direct gap 4.26 eV, as in HSE06. The band gap in HSE06 is 4.07 eV, and without phonons nothing is absorbed between the two.", "The transition across r²SCAN's least direct gap, at Γ, is weak: its Kane energy 2|p|²/m is 0.01 eV, as a mean over polarisations. That is summed over the 3 transitions within about 0.03 eV of the lowest. The first transition at that point whose mean Kane energy is 1 eV or more lies 0.47 eV higher.", "Direct absorption that is under 1 per μm, but can still matter in a thick piece, begins at the least direct gap of 4.26 eV.", "Some polarisation reaches 1 per μm at 4.71 eV, and at 4.85 eV all of them do, a spread of 0.14 eV. The first polarisation lies at 33° from a and the last at 41° from c, 86° apart.", "Up to 11 eV, the mean ε₂, smoothed by 0.1 eV, has peaks of 1.5 at 5.7 eV and 2.5 at 8.5 eV.", "Spin–orbit coupling, which is left out, narrows the least direct gap by 0.06 eV, and may move the onsets by as much."]}, "run_times": {"this_property": ["HSE06 single point with band energies (12 atoms, 72 k-points, bands at 5 k-points): 24 s on 16 vCPUs (Intel Xeon).", "r²SCAN single point with independent-particle optics (12 atoms, 120 k-points, 60-point k-mesh for the optics, 81 bands, k·p interpolation between the k-points): 45 s on 4 vCPUs (Intel Xeon).", "r²SCAN single point with independent-particle optics (12 atoms, 120 k-points, 1 k-point for the optics, 19 empty bands): 19 s on 4 vCPUs (Intel Xeon).", "Together these used 11 vCPU-minutes."]}}